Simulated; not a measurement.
{"formula": "Bi2OS2", "space_group": "P4/nmm", "property": "band gap under pressure", "method": {"name": "r²SCAN+rVV10, from cells of slightly less and more volume with the shape and atoms relaxed, at 0 K", "program": "dft", "known_error": "In our tests of r²SCAN on nine mostly stiff crystals without moments, the gap's dE/d ln V was on average 1.0 eV from the measured one and its dE/dP 7 meV per GPa, though a soft crystal's error per GPa can be many times that."}, "notes": ["Its molecules, chains or layers are only weakly bound to one another, so the modulus, and any slope per GPa, is rough.", "The remaining notes are on the crystal's structure and ground state.", "The ground state's two gaps alone don't show whether spin–orbit coupling has inverted the bands.", "Without spin–orbit coupling, the gap in r²SCAN+rVV10 of a compound of Pb, Bi or Po can be far wider than the real one, as it is in PbTe and Bi₂Te₃.", "With spin–orbit coupling a gap in r²SCAN+rVV10 is usually too narrow, unless the bands are inverted, so it needn't be nearer the real one than the gap without."], "caution": "Some of these results are doubtful; see the notes after them.", "structure": {"origin_choice": 2, "cell": {"a": 3.948, "c": 13.913}, "sites": [["Bi", "2c", 0.25, 0.25, 0.0898], ["Bi", "2c", 0.25, 0.25, 0.6331], ["O", "2a", 0.75, 0.25, 0], ["S", "2c", 0.25, 0.25, 0.3924], ["S", "2c", 0.25, 0.25, 0.8129]], "relaxed_in": "r²SCAN+rVV10", "starting_structure": "a calculated one from the Materials Project"}, "values": {"gap_slope_with_pressure_meV_per_GPa": -23.3, "gap_slope_with_log_volume_eV": 1.56, "least_direct_gap_slope_with_log_volume_eV": 1.54, "hydrostatic_bulk_modulus_GPa": 67.2}, "ground_state": {"method": "r²SCAN+rVV10", "program": "dft", "energy_above_hull_meV_per_atom": 0, "band_gap_eV": 1.08, "band_gap_with_spin_orbit_eV": 0.49, "magnetic_order": "none"}, "notes_on_the_results": {"notes": ["With 2% less and more volume (steps of 0.02 in ln V), and the shape and atoms relaxed, the pressure changes by +1.41 and −1.27 GPa, which is a bulk modulus of 67.2 GPa. Each 1% of volume changes a by 0.20% and c by 0.61%.", "The r²SCAN+rVV10 gap changes by −32 meV when squeezed and by +30 meV when stretched, so dE/d ln V is 1.56 eV and dE/dP is −23.3 meV per GPa.", "The gap stays direct, so the least direct gap has nearly the same slope.", "Spin–orbit coupling more than halves the gap in r²SCAN+rVV10, so these values, which leave it out, may be far off."]}, "run_times": {"this_property": ["r²SCAN+rVV10 relaxation in a fixed cell, 5 runs (10 atoms, 196 k-points): from 11 s (3 steps) to 19 s (5 steps) on 16 vCPUs (AMD EPYC), summing to 76 s.", "r²SCAN+rVV10 single point with band energies, 3 runs (10 atoms, 50 k-points): from 8 s (bands at 28 k-points) to 8 s (bands at 34 k-points) on 4 vCPUs (AMD EPYC), summing to 24 s.", "Together these used 22 vCPU-minutes."]}}